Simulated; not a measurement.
{"step": "Al(N(CH3)2)3* → Al(N(CH3)2)2* + N(CH3)2*", "covered_by": "Cl*, 10 in the cell, or 6.1 a nm²", "face": "NiAl(110)", "about": "Part of a network of reactions for the thermal atomic layer deposition of NiAl on itself. The slab was cut from the crystal at rev-vdW-DF2's lattice (a = 2.881 Å), and is 6.2 Å thick, with its lowest 50% of atoms held and Al and Ni outermost. In rev-vdW-DF2 it had the lowest surface energy of 8 endings of 5 low-index faces that aren't polar, each in its smallest cell, at chemical potentials midway between those of the film's equilibria with its two neighbouring solids. In rev-vdW-DF2's tests of this slab with Cl, CO and an adatom, a finer k-mesh than the energies' moved an energy of adsorption by up to 0.02 eV (1.2%), a wider cell (where the site was the same) by 0.01 eV (1.1%), and more held layers by 0.04 eV (2.9%), where the percentages are of those energies' mean size.", "method": "Plane-wave PAW DFT in our DFT code. rev-vdW-DF2 made the structures and vibrations, from starts that learned potentials proposed, and r²SCAN+rVV10, optB88-vdW and RPBE are single points on those structures. optB88-vdW is close kin to rev-vdW-DF2, so their agreement shows little. RPBE has no dispersion, so it binds large fragments too weakly, to the slab and to each other. A star marks what is adsorbed. Energies are electronic, with no zero-point energy unless they say so. PET-MAD ran with D3 dispersion. The slab is Al56Ni56, with its lowest 56 atoms held, in a cell of 1.64 nm² by 25 Å, with a dipole correction. Its k-mesh is 2×2 shifted for structures and 3×3 for energies, which are extrapolated from a Gaussian smearing of 0.2 eV. Each energy had a search for lower electronic states. rev-vdW-DF2's also tested for a magnet, and the other methods have spin only where it found one. In a bond or a structure the slab's atoms are marked (s) and the layer's (l), and z is from the slab's highest atom under the layer alone. Atoms count as bonded within 1.22 times the sum of their covalent radii plus 0.1 Å, and hollows of different stacking aren't told apart. Wavenumbers are with the slab held still, so by the reduced mass the stretch of a bond to one of its atoms is too low, by up to about half where that atom is much the lighter. The layer is held still too, so the stretch of a heavy atom's bond to one of its light atoms can be several times too low. The layer's copies are spectators, and whatever the equation names is added to them. Every structure has that same count, which stay whole on the slab but are arranged anew, and its energy is taken against the layer alone, as its own search arranged it, which needn't be the lowest way. What is added can squeeze the spectators into the rest of a small cell, which can cost more than on a wide face at this coverage. Only a metal atom that is added, bare or in a complex, may bond to spectators, and not if one of its ligands is their like. Any other bond to one counts as another species, and so as another step. Whether such a layer would form, or last at a process's temperature, isn't tested here. Each reactant and product is at its lowest found, in a cell of its own with the whole layer. But Al(N(CH3)2)3* was sought by landing the free molecule, so a lower form may lie behind a barrier. A path may pass through such a form, and the values still count from the given one.", "the_layer_alone_in_rev-vdW-DF2": {"copies_by_their_bonds": {"Cl to 2 Al and 1 Ni": 5, "Cl to 1 Al and 1 Ni": 4, "Cl to 1 Al and 2 Ni": 1}}, "search": "The learned potential PET-MAD began 18 scans and 40 guesses with the bonds half made, tried tops in 112 further arrangements of the spectators, and refined the lowest. DFT tried 3 of its lowest paths, and a lower one may exist. Moves between sites, of the spectators too, are taken to be faster than the step.", "known_errors": ["Against 15 barriers of small molecules on Ru, Rh, Ir and NiAl, derived from measurements (three are those of functionals that match molecular beams, one of them RPBE), the mean absolute error was 0.41 eV (46% of the mean size) in rev-vdW-DF2, 0.50 (55%) in r²SCAN+rVV10, 0.35 (39%) in optB88-vdW and 0.16 (18%) in RPBE. On average rev-vdW-DF2 put the 7 from the gas 0.56 eV (77%) too low, the 5 splittings on the surface 0.29 eV (31%) too low and the 3 recombinations 0.28 eV (22%) too high. In rev-vdW-DF2, 29 differences between them of over 0.2 eV (0.87 on average) were 58% off, and 86% had the right sign. So rev-vdW-DF2 missed our pass mark (0.2 eV and 25%, with differences under 50% off and 85% right in sign). RPBE met it. Trends between faces are barely tested. No measured case had a halogen, a precursor or a large ligand, or was on Mo or a silicide.", "In all 26 whole reactions that were checked against tabulated enthalpies (of metal halides, carbonyls and RuO₄), all four methods put the way from the gaseous precursor to the film too far uphill, by a mean 1.6 to 1.9 eV a molecule (47% to 57% of the mean size). Their spread doesn't show this error, and how it's shared among the steps is unknown.", "That check is of clean faces. Among spectators only two values were checked, water's binding among O on Ru and CO's barrier to burning among O on Rh (with 0.44 of a layer, against the measured 0.5), and the mean absolute error was 0.18 eV (20% of the mean size) in rev-vdW-DF2, 0.33 (37%) in r²SCAN+rVV10, 0.18 (21%) in optB88-vdW and 0.27 (30%) in RPBE. These are too few for a pass.", "A lower arrangement may exist. A fragment that is no step's reactant has seldom had such a start.", "Of 161 random states and tops on covered faces, a search twice as long from another seed found one lower by over 0.1 eV for 29 (18%), by 1.12 eV at most, and only a higher one for 25. It found one for 1 of the 2 that had none.", "In 14 random cases with no spin in the narrower cells, VASP's r²SCAN+rVV10 gave the saddles' heights over their two ends within 0.008 eV of this program's on average (1.0% of their mean size), and 0.04 eV at worst."], "outcome": "The top is a saddle that was converged on DFT's forces, with a negative curvature along its mode. DFT relaxations from its two sides gave the structures before and after it. Those could stop at 0.05 eV/Å, so either may be a shelf and no true minimum.", "top_above_the_reactants_eV": {"covered": {"rev-vdW-DF2": 0.91, "r²SCAN+rVV10": 1.01, "optB88-vdW": 0.87, "RPBE": 0.65, "range": "0.36 eV, 42% of their mean size (0.14 eV without RPBE)"}, "clean": {"rev-vdW-DF2": 0.69, "r²SCAN+rVV10": 0.75, "optB88-vdW": 0.71, "RPBE": 0.64}}, "top_above_the_free_molecule_eV": {"covered": {"rev-vdW-DF2": -1.49, "r²SCAN+rVV10": -1.56, "optB88-vdW": -1.7, "RPBE": 1.0, "range": "2.70 eV, 188% of their mean size (0.21 eV without RPBE)", "signs": "differ, but only by RPBE's"}, "clean": {"rev-vdW-DF2": -1.88, "r²SCAN+rVV10": -2.01, "optB88-vdW": -1.98, "RPBE": -0.11}}, "rise_of_the_top_from_the_clean_face_eV": {"rev-vdW-DF2": 0.39, "r²SCAN+rVV10": 0.45, "optB88-vdW": 0.28, "RPBE": 1.11, "range": "0.83 eV, 149% of their mean size (0.17 eV without RPBE)", "signs": "agree"}, "entrance": "PET-MAD pressed the molecule through the layer onto the slab and lifted it off in several ways, and DFT relaxed only the highest point of the lowest one or two, with the height of its centre held and springs that keep its bonds from stretching far, which can raise it. A point whose layer then moved by over 0.8 Å is passed over, so the easiest way in may be lower. It lay 4.2 Å from the slab, and at -0.21 eV against the free molecule in rev-vdW-DF2. So no clear barrier over the gas was seen, but the potential may hide one further in. The layer moved by up to 0.5 Å in that relaxation, so a point further in may lie higher.", "rates": {"about": "By transition-state theory, at kT/h over the highest in free energy of the top and the two sides, with no tunnelling, diffusion or count of equivalent paths. Where two fragments meet, a constant is per site, and is to be multiplied by both coverages. The adsorbate's atoms vibrate harmonically on a rigid slab, with imaginary modes and those under 50 cm⁻¹ raised to that, which understates the entropy of what is loosely bound. They leave out the layer's own vibrations and the entropy of its arrangements. The products apart have no energy here, so no rise to them is counted.", "°C": [200, 300, 400], "forward": {"rev-vdW-DF2_zero_point_change_to_the_top_eV": -0.07, "rev-vdW-DF2_prefactor_over_the_top_at_300_°C_per_s": "6.2e+13", "log10_rate_constant_per_s": {"rev-vdW-DF2": [4.8, 6.4, 7.6], "r²SCAN+rVV10": [3.6, 5.5, 6.8], "optB88-vdW": [5.2, 6.8, 7.9], "RPBE": [7.5, 8.7, 9.5], "range": [3.9, 3.2, 2.7], "range_without_RPBE": [1.6, 1.3, 1.1]}}, "from_the_gas": {"about": "Of an ideal gas that is trapped at every collision, and then either leaves or takes this step, on 15 sites a nm². It assumes a free way to where the path begins, which may be a ready hole in the layer, so the real chance may be orders of magnitude lower.", "collisions_per_site_and_s_at_10_Pa": [6400.0, 5800.0, 5400.0], "log10_chance_per_collision_if_the_way_in_is_free": {"rev-vdW-DF2": [0.0, 0.0, 0.0], "r²SCAN+rVV10": [0.0, 0.0, 0.0], "optB88-vdW": [0.0, 0.0, 0.0], "RPBE": [-18.5, -16.5, -15.0], "range": [18.5, 16.5, 15.0], "range_without_RPBE": [0.0, 0.0, 0.0]}}}, "in_rev-vdW-DF2": {"apart": {"Al(N(CH3)2)3*": "Al to 2 Al and 1 Ni; N to 1 Al (×2)"}, "along_the_path": {"before": {"eV_against_the_top_on_the_structures_mesh": -0.7, "parting_Al1–N24_Å": 1.99, "bonded": "Al to 2 Al and 1 Ni; N to 1 Al (×2)"}, "top": {"eV_against_the_top_on_the_structures_mesh": 0.0, "parting_Al1–N24_Å": 3.12, "bonded": "Al to 2 Al and 1 Ni; N to 1 Al (×2)"}, "after": {"eV_against_the_top_on_the_structures_mesh": -0.2, "parting_Al1–N24_Å": 3.82, "bonded": "Al to 2 Al and 1 Ni; N to 1 Al; N to 1 Al and 1 Ni"}}, "at_the_top": {"bonds_to_the_slab_Å": {"Al1–Ni(s)": [2.3], "Al1–Al(s)": [2.84, 3.01], "N6–Al(s)": [2.07], "N24–Al(s)": [1.9]}, "own_bonds_Å": {"Al1–N6": 1.96, "C2–N6": 1.48, "N6–C7": 1.48, "Al1–N15": 1.79, "C11–N15": 1.45, "N15–C16": 1.45, "C20–N24": 1.46, "N24–C25": 1.46}, "bader_charge_e": -0.17, "bader_charges_e": {"Al1": 2.08, "C2": 0.29, "N6": -1.49, "C7": 0.29, "C11": 0.35, "N15": -1.41, "C16": 0.35, "C20": 0.31, "N24": -1.32, "C25": 0.32}, "work_function_eV": {"the_layer_alone": 5.05, "with_it": 4.52}, "wavenumbers_cm-1": "98i 63 83 98 103 112 121 138 150 172 175 199 207 215 221 224 250 262 265 281 284 313 316 343 371 383 448 490 515 637 888 915 972 1016 1020 1051 1060 1075 1077 1095 1102 1118 1120 1137 1153 1205 1208 1256 1374 1379 1393 1398 1405 1410 1416 1418 1420 1423 1431 1432 1440 1444 1449 1453 1460 1468 2854 2862 2864 2877 2883 2897 2901 2917 2925 2934 2953 2954 2990 2996 3016 3027 3036 3047", "to_the_nearest_spectators_Å": ["H10–Cl(l) 2.58", "H27–Cl(l) 2.59", "H3–Cl(l) 2.65"], "structure_Å": "Al1 0.00 0.00 2.09; C2 -1.22 -2.59 2.90; H3 -2.10 -2.26 2.33; H4 -1.14 -3.69 2.82; H5 -1.38 -2.34 3.96; N6 -0.01 -1.93 2.37; C7 1.13 -2.35 3.23; H8 0.95 -2.05 4.27; H9 1.24 -3.45 3.20; H10 2.07 -1.90 2.89; C11 -0.12 0.40 4.92; H12 -0.82 -0.44 4.82; H13 0.69 0.09 5.60; H14 -0.68 1.22 5.43; N15 0.39 0.83 3.63; C16 1.29 1.97 3.78; H17 2.16 1.70 4.41; H18 1.68 2.28 2.80; H19 0.78 2.84 4.24; C20 -3.58 0.04 2.80; H21 -3.61 -0.89 2.21; H22 -4.62 0.32 3.06; H23 -3.05 -0.18 3.75; N24 -2.91 1.12 2.07; C25 -2.94 2.33 2.89; H26 -3.97 2.57 3.20; H27 -2.53 3.19 2.34; H28 -2.33 2.19 3.81; Al(s) -2.19 1.06 0.32; Al(s) 0.18 -2.22 0.33; Ni(s) 0.14 0.28 -0.19; Cl(l) 4.04 -0.69 1.74; Cl(l) -0.22 4.16 1.71; Cl(l) -3.88 -4.13 1.71"}}, "notes": ["In RPBE the reactant lies above the free molecule at this structure, so barriers and rates from that state mean little there."], "run_times": ["a search for a fragment's layers with the learned potential PET-MAD (134 atoms): 3,970 s on 16 vCPUs (Intel Xeon).", "anneals by molecular dynamics, and relaxations with a learned potential, and not DFT (122 atoms): 92 s on one shared H100.", "relaxations with a learned potential, and not DFT (122 atoms): 1 s on one shared H100.", "rev-vdW-DF2 relaxation of a slab in our DFT code, 5 runs (122 atoms): 150 to 528 s each on 16 vCPUs (AMD EPYC, Intel Xeon).", "rev-vdW-DF2 single point on a slab in our DFT code, with a search for lower electronic states, 4 runs (122 to 150 atoms): 49 to 788 s each on 16 vCPUs (AMD EPYC, Intel Xeon).", "a search for a fragment's poses with the learned potential PET-MAD (140 atoms): 2,565 s on 16 vCPUs (AMD EPYC).", "a search for a step's saddles with the learned potential PET-MAD, 2 runs (140 to 150 atoms): 1,501 to 2,748 s each on 16 vCPUs (AMD EPYC).", "a search for a fragment's poses among spectators with the learned potential PET-MAD (150 atoms): 1,152 s on 16 vCPUs (Intel Xeon).", "rev-vdW-DF2 search for a saddle and its ends in our DFT code, with the learned potential PET-MAD choosing the steps (150 atoms): 1,181 s on 16 vCPUs (AMD EPYC).", "r²SCAN+rVV10 single point on a slab in our DFT code, with a search for lower electronic states, 2 runs (122 to 150 atoms): 254 to 272 s each on 16 vCPUs (AMD EPYC).", "optB88-vdW single point on a slab in our DFT code, with a search for lower electronic states, 2 runs (122 to 150 atoms): 100 to 198 s each on 16 vCPUs (AMD EPYC, Intel Xeon).", "RPBE single point on a slab in our DFT code, with a search for lower electronic states, 2 runs (122 to 150 atoms): 64 to 67 s each on 16 vCPUs (AMD EPYC).", "rev-vdW-DF2 force constants of an adsorbate by finite differences in our DFT code, 5 runs (150 atoms): 899 to 2,400 s each on 16 vCPUs (AMD EPYC, Intel Xeon)."]}